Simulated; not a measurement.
{"material": "amorphous SiO₂/largely crystalline HfO₂ with an oxide layer of 75% Ba and 25% Ti", "family": "dipole layers between amorphous silica and largely crystalline hafnia", "design": {"dopant": "Ba", "codopant": "Ti", "share": 25}, "added_cations_1e14_per_cm2": {"Ba": 5.44, "Ti": 1.81}, "method": "Learned potentials made this structure. NEP89 quenched the two films, and PET-MAD relaxed them, and then, with every mass set to 25 u, melted the middle of the stack at 5000 K, held it at 3200 K for 4.5 ps, cooled it to 1400 K in 9 ps and then to 100 K, and relaxed it. r²SCAN at 500 eV (PAW, Γ point, dipole correction) then relaxed it for up to 12 steps, towards 0.12 eV/Å. Atoms tagged 0 stayed where the potentials put them, and those tagged 2 moved as one body. The undoped stacks' and crystalline oxides' values were calculated beforehand in the DFT code, with the same PAW files. A threshold shift is the vacuum step of a blank, which is the same stack with a layer of HfO₂, less this stack's.", "check_against_measurements": "This method missed its check: for six elements, differences between mean shifts were 0.32 V off, where 0.25 was allowed and predicting no change gives 0.44. That supports a large change's direction, and not its size. The other quantities are unchecked. No measured shift was compared for Ba. Measured with Ti alone, in other stacks: about +0.25 V for 1 nm of its oxide (Maeng et al., Applied Physics Letters 96, 082905, 2010).", "limits": "There is no silicon channel, gate metal or fixed charge, and the layer was put at the interface by hand. The potentials have no explicit long-range electrostatics. PET-MAD's energies favour large dipoles more than r²SCAN's do, so it probably exaggerates differences between layers. The slab's free faces can set its gap. The melt's height is fixed by an assumed volume for each oxide, which the added thickness mostly repeats.", "note": "This is one small glass. Its step scatters from glass to glass by 0.6 to 1.2 V, depending on the layer, so only the mean of many is a prediction. A state's shares are as the DFT code divides it among the atoms, and another division would give other shares.", "zero_of_the_shifts": "The blank only adds HfO₂ to HfO₂, which should shift nothing, yet its vacuum step lies 0.26 ± 0.05 V from that of the stack with no layer, for an unknown cause. So the zero of these shifts is unsure by about that much, and those from the blank were mostly more negative than the measured ones.", "threshold_shift_of_all_cells_V": {"mean": -1.033, "standard_error": 0.081, "cells": 127, "mean_from_the_stack_with_no_layer": -0.768}, "r2SCAN": {"vacuum_step_hafnia_less_silica_eV": 0.157, "slab_gap_eV": 3.645, "highest_filled_state_shares": {"O": 0.95, "Si": 0.0, "Hf": 0.04, "Ba": 0.0, "Ti": 0.0}, "lowest_empty_state_shares": {"O": 0.62, "Si": 0.28, "Hf": 0.0, "Ba": 0.09, "Ti": 0.01}, "threshold_shift_V": -1.745, "largest_force_left_eV_per_angstrom": 0.367, "dopants": {"Ba": {"effective_coordination_number": 6.0, "oxygen_bond_angstrom": 2.754, "share_of_its_oxygens_on_Si": 0.29, "share_of_its_oxygens_on_Hf": 0.77}, "Ti": {"effective_coordination_number": 3.8, "oxygen_bond_angstrom": 1.803, "share_of_its_oxygens_on_Si": 0.38, "share_of_its_oxygens_on_Hf": 0.38}}, "Si_O_Si_bridges": 43, "oxygens_on_one_Si": 10, "O_O_bonds": 0}, "structure_from_the_learned_potentials": {"cell_angstrom": [10.5, 10.5, 30.0], "elements": "O Si O O Si O O O O O O O Si Si O O Si Si O O Si O O O O O O Si Si O Si Si O Si Si Si O Si O O O Si Si O O O O O Si Si O O Si Si O O O O O O Si O O O O Si O O O O Si O O O O Hf O O Hf O O O O O O O Hf O O O O O O Hf O O O O Hf O O O Hf Hf O O Hf Hf O O O O O O O O Hf O Hf O Hf Hf O Hf O Hf O Hf O Hf Hf O Hf O O Hf O Hf Hf O O Hf O Hf Ba Ti O O Ba O Ba O Ba O O Ba O O Ba O Ti O", "tags": "111010100010011100000100100111111011000101011111000100100001010010110010122222112211112221212122112212111122211111121222122221212111212122211211111111111111111111", "positions_angstrom": [[2.721, 6.159, 10.067], [0.756, 7.673, 15.153], [2.28, 3.718, 10.428], [10.174, 3.996, 5.452], [5.203, 3.053, 11.31], [6.128, 1.006, 5.93], [5.804, 1.795, 10.441], [4.032, 7.667, 8.553], [0.287, 7.834, 7.768], [8.171, 8.088, 8.118], [5.479, 1.154, 13.744], [9.475, 1.37, 5.843], [5.433, 10.312, 6.824], [3.33, 4.742, 9.714], [9.701, 9.057, 10.118], [9.741, 1.067, 11.264], [9.619, 8.668, 8.518], [2.504, 10.096, 7.086], [2.319, 4.42, 5.83], [2.261, 8.677, 6.284], [0.765, 8.012, 6.224], [6.932, 7.258, 10.155], [1.303, 0.606, 6.713], [10.314, 9.224, 5.613], [7.563, 9.62, 11.341], [5.412, 8.695, 6.507], [7.575, 3.194, 5.754], [4.158, 0.465, 14.359], [3.944, 8.393, 12.49], [3.309, 7.011, 12.994], [6.352, 8.587, 10.909], [10.1, 2.712, 11.34], [10.124, 3.807, 10.027], [4.936, 7.294, 7.249], [2.81, 5.816, 13.999], [2.436, 3.285, 11.975], [6.409, 2.52, 8.056], [6.594, 1.3, 9.118], [6.242, 6.45, 7.696], [3.837, 2.488, 12.045], [8.523, 5.543, 8.676], [8.798, 10.437, 10.584], [10.264, 0.127, 6.497], [8.085, 0.894, 9.506], [1.012, 2.548, 12.154], [1.291, 6.346, 14.346], [6.766, 5.89, 16.307], [5.135, 9.325, 10.116], [9.132, 2.937, 6.16], [0.816, 5.0, 6.084], [6.099, 10.469, 8.307], [3.023, 8.688, 11.108], [6.217, 2.586, 6.431], [9.75, 4.507, 8.55], [9.915, 4.414, 16.968], [9.269, 3.171, 7.765], [0.504, 5.069, 7.682], [4.152, 6.164, 6.373], [0.719, 6.55, 5.52], [3.861, 9.536, 13.607], [3.755, 4.588, 6.603], [3.801, 5.654, 15.219], [2.544, 9.824, 8.678], [3.454, 4.271, 8.167], [9.75, 7.452, 15.731], [7.463, 6.754, 8.689], [4.785, 4.321, 10.363], [9.079, 3.452, 12.303], [3.888, 0.28, 6.683], [4.923, 3.544, 6.105], [3.642, 8.877, 9.573], [9.679, 10.195, 7.96], [4.237, 4.061, 20.797], [2.762, 2.425, 22.528], [0.037, 2.417, 22.723], [4.167, 7.667, 23.018], [2.795, 0.668, 24.479], [8.046, 0.669, 24.479], [7.961, 4.379, 16.957], [1.441, 3.284, 19.499], [0.03, 5.914, 22.727], [8.04, 4.168, 24.494], [3.966, 2.03, 18.579], [1.214, 8.603, 19.097], [7.574, 2.419, 17.149], [2.202, 3.718, 16.785], [9.414, 4.164, 23.018], [2.791, 4.166, 24.488], [0.356, 0.662, 24.538], [9.612, 6.591, 18.557], [2.754, 5.911, 22.531], [9.764, 1.882, 18.486], [8.004, 5.912, 22.533], [0.961, 0.328, 15.282], [8.013, 2.428, 22.532], [0.037, 9.412, 22.719], [4.332, 0.778, 20.909], [9.211, 9.501, 18.9], [1.504, 2.416, 24.11], [8.043, 7.665, 24.484], [5.196, 3.169, 16.09], [5.602, 7.672, 24.548], [8.621, 5.911, 20.133], [10.285, 8.27, 17.639], [10.412, 1.954, 15.349], [1.848, 0.965, 16.976], [4.167, 4.168, 23.018], [6.755, 2.42, 24.115], [5.283, 9.416, 22.726], [10.059, 10.009, 16.559], [9.345, 0.655, 20.934], [6.797, 0.267, 18.58], [9.502, 4.151, 20.844], [7.69, 3.584, 14.858], [4.379, 5.954, 18.349], [0.352, 7.665, 24.543], [4.997, 5.953, 20.259], [5.606, 0.668, 24.54], [9.418, 7.663, 23.015], [5.6, 4.168, 24.547], [0.056, 9.504, 20.444], [4.172, 0.67, 23.014], [2.791, 7.665, 24.485], [6.75, 5.917, 24.118], [5.288, 2.42, 22.725], [10.379, 2.333, 20.324], [5.28, 5.92, 22.732], [8.38, 0.529, 17.504], [2.761, 9.415, 22.53], [0.478, 2.776, 17.043], [3.568, 2.27, 16.679], [1.588, 7.873, 16.57], [1.503, 9.412, 24.11], [9.526, 7.75, 20.942], [8.013, 9.415, 22.531], [3.03, 2.158, 20.357], [0.349, 4.164, 24.544], [9.424, 0.664, 23.013], [6.753, 9.417, 24.112], [1.381, 0.849, 20.447], [6.797, 6.707, 20.164], [1.499, 5.912, 24.114], [7.578, 4.589, 18.907], [6.551, 1.928, 15.295], [1.73, 5.66, 18.642], [7.749, 4.359, 13.165], [8.01, 6.058, 13.169], [5.558, 8.135, 12.266], [7.363, 8.096, 14.73], [0.884, 9.009, 14.235], [3.579, 9.469, 18.065], [2.714, 1.219, 14.462], [6.488, 2.401, 19.947], [7.537, 0.221, 15.704], [5.035, 7.951, 16.43], [6.661, 9.21, 20.429], [4.238, 7.606, 20.815], [2.514, 4.553, 13.016], [0.9, 6.77, 11.451], [6.238, 3.662, 12.368], [4.993, 6.245, 16.577], [4.554, 0.462, 15.974]]}, "structure_after_r2SCAN": {"cell_angstrom": [10.5, 10.5, 30.0], "elements": "O Si O O Si O O O O O O O Si Si O O Si Si O O Si O O O O O O Si Si O Si Si O Si Si Si O Si O O O Si Si O O O O O Si Si O O Si Si O O O O O O Si O O O O Si O O O O Si O O O O Hf O O Hf O O O O O O O Hf O O O O O O Hf O O O O Hf O O O Hf Hf O O Hf Hf O O O O O O O O Hf O Hf O Hf Hf O Hf O Hf O Hf O Hf Hf O Hf O O Hf O Hf Hf O O Hf O Hf Ba Ti O O Ba O Ba O Ba O O Ba O O Ba O Ti O", "tags": "111010100010011100000100100111111011000101011111000100100001010010110010122222112211112221212122112212111122211111121222122221212111212122211211111111111111111111", "positions_angstrom": [[2.616, 6.058, 10.045], [0.37, 7.235, 14.929], [2.145, 3.579, 10.324], [10.174, 3.996, 5.452], [4.98, 2.806, 11.343], [6.128, 1.006, 5.93], [5.77, 1.71, 10.427], [4.032, 7.667, 8.553], [0.287, 7.834, 7.768], [8.171, 8.088, 8.118], [4.906, 0.729, 13.747], [9.475, 1.37, 5.843], [5.433, 10.312, 6.824], [3.232, 4.643, 9.734], [9.665, 9.038, 10.12], [9.628, 1.013, 11.307], [9.619, 8.668, 8.518], [2.504, 10.096, 7.086], [2.319, 4.42, 5.83], [2.261, 8.677, 6.284], [0.765, 8.012, 6.224], [6.908, 7.241, 10.147], [1.303, 0.606, 6.713], [10.314, 9.224, 5.613], [7.481, 9.581, 11.324], [5.412, 8.695, 6.507], [7.575, 3.194, 5.754], [3.668, -0.07, 14.386], [3.836, 8.059, 12.428], [3.271, 6.603, 12.783], [6.272, 8.546, 10.914], [9.9, 2.681, 11.323], [10.024, 3.804, 10.034], [4.936, 7.294, 7.249], [2.717, 5.513, 13.88], [2.272, 3.071, 11.854], [6.409, 2.52, 8.056], [6.594, 1.3, 9.118], [6.242, 6.45, 7.696], [3.57, 2.109, 11.816], [8.523, 5.543, 8.676], [8.725, 10.388, 10.6], [10.264, 0.127, 6.497], [8.077, 0.865, 9.489], [0.788, 2.559, 12.136], [1.18, 6.026, 14.156], [6.454, 5.429, 16.364], [5.082, 9.322, 10.124], [9.132, 2.937, 6.16], [0.816, 5.0, 6.084], [6.099, 10.469, 8.307], [2.968, 8.527, 11.067], [6.217, 2.586, 6.431], [9.75, 4.507, 8.55], [9.611, 3.798, 17.043], [9.269, 3.171, 7.765], [0.504, 5.069, 7.682], [4.152, 6.164, 6.373], [0.719, 6.55, 5.52], [3.53, 8.955, 13.698], [3.755, 4.588, 6.603], [3.607, 5.41, 15.174], [2.544, 9.824, 8.678], [3.454, 4.271, 8.167], [9.505, 6.669, 15.604], [7.463, 6.754, 8.689], [4.632, 4.162, 10.487], [8.77, 3.371, 12.189], [3.888, 0.28, 6.683], [4.923, 3.544, 6.105], [3.606, 8.855, 9.575], [9.679, 10.195, 7.96], [3.719, 3.385, 20.707], [2.259, 1.737, 22.42], [-0.467, 1.728, 22.615], [3.663, 6.978, 22.91], [2.291, -0.02, 24.371], [7.543, -0.02, 24.371], [7.664, 3.907, 16.958], [0.936, 2.544, 19.314], [-0.473, 5.225, 22.619], [7.537, 3.479, 24.386], [3.566, 1.46, 18.532], [0.725, 7.837, 18.966], [7.115, 1.959, 16.99], [1.783, 3.102, 16.706], [8.91, 3.475, 22.91], [2.287, 3.477, 24.38], [-0.148, -0.026, 24.43], [9.002, 5.989, 18.381], [2.25, 5.223, 22.423], [9.208, 1.261, 18.427], [7.5, 5.223, 22.425], [0.489, -0.36, 15.284], [7.51, 1.739, 22.424], [-0.466, 8.723, 22.611], [3.816, 0.087, 20.775], [8.825, 8.904, 18.751], [1.001, 1.728, 24.002], [7.54, 6.976, 24.376], [4.718, 2.647, 15.958], [5.098, 6.983, 24.44], [8.141, 5.284, 20.05], [9.814, 7.658, 17.504], [9.915, 1.245, 15.431], [1.362, 0.333, 16.983], [3.663, 3.479, 22.91], [6.252, 1.731, 24.007], [4.78, 8.728, 22.618], [9.319, 9.272, 16.308], [8.859, -0.037, 20.832], [6.362, -0.336, 18.4], [9.041, 3.49, 20.734], [7.428, 3.287, 14.841], [3.924, 5.26, 18.313], [-0.152, 6.976, 24.435], [4.532, 5.287, 20.216], [5.103, -0.021, 24.432], [8.915, 6.974, 22.907], [5.096, 3.479, 24.439], [-0.396, 8.837, 20.328], [3.669, -0.019, 22.906], [2.288, 6.976, 24.377], [6.247, 5.228, 24.01], [4.784, 1.732, 22.617], [9.873, 1.647, 20.25], [4.776, 5.231, 22.624], [7.884, 0.027, 17.292], [2.257, 8.726, 22.422], [0.1, 2.104, 17.09], [3.17, 1.692, 16.65], [1.152, 7.882, 16.244], [1.0, 8.724, 24.002], [9.057, 7.076, 20.822], [7.509, 8.726, 22.423], [2.553, 1.509, 20.275], [-0.154, 3.475, 24.436], [8.92, -0.025, 22.905], [6.25, 8.728, 24.004], [0.893, 0.152, 20.33], [6.319, 6.07, 20.108], [0.996, 5.223, 24.006], [7.094, 3.954, 18.868], [6.167, 1.64, 15.07], [1.254, 4.981, 18.563], [7.419, 4.111, 13.191], [7.473, 5.809, 13.191], [5.464, 8.008, 12.226], [7.024, 7.725, 14.887], [0.207, 8.481, 13.878], [3.104, 8.962, 18.138], [2.159, 0.555, 14.376], [6.026, 1.774, 19.812], [7.0, -0.127, 15.477], [4.771, 7.487, 16.735], [6.198, 8.579, 20.276], [3.739, 6.93, 20.714], [2.557, 4.197, 12.979], [0.774, 6.797, 11.443], [5.878, 3.222, 12.608], [4.696, 5.777, 16.669], [3.973, -0.134, 15.991]]}, "run_times": ["melt and quench of 2 cells with the learned potential PET-MAD, 64 runs (162 atoms): 2,388 to 5,431 s each on 4 vCPUs (AMD EPYC, Intel Xeon).", "r²SCAN relaxation, 127 runs (162 atoms): 102 to 823 s each on 16 vCPUs (AMD EPYC, Intel Xeon).", "HSE06 single point, 4 runs (162 atoms): 502 to 1,070 s each on 16 vCPUs (AMD EPYC, Intel Xeon)."]}